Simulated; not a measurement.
{"formula": "SrHI2", "space_group": "C2/m", "property": "effective masses", "method": {"name": "r²SCAN+rVV10 without spin–orbit coupling or phonons, as the bare bands' conductivity masses, averaged over each edge's carriers at 300 K", "program": "The DFT code and BoltzTraP2 26.3.1", "known_error": "In our tests against HSE06 with spin–orbit coupling, r²SCAN's mean masses were 8% off for the electrons of 12 semiconductors and 13% off for the holes of nine, which were mostly too light."}, "notes": ["A carrier's mass is the harmonic mean over directions.", "The distance to the next band is the least at one k-point, among the states within 0.1 eV of the edge.", "Spin–orbit coupling on its heavy atoms can change the masses markedly.", "Coordinates of k are in the reciprocal axes of the conventional cell.", "The remaining notes are on the crystal's structure and ground state.", "The gap of a halide in r²SCAN+rVV10 is typically 25 to 35% too narrow, by our tests.", "With spin–orbit coupling a gap in r²SCAN+rVV10 is usually too narrow, so it needn't be nearer the real one than the gap without."], "caution": "The crystal's structure or ground state is in some doubt; see the notes after the results.", "values": {"electron_mass_mₑ": 0.74, "electron_masses_by_direction_mₑ": {"at 10° from c": 0.53, "along b": 0.73, "at 10° from the normal to the bc plane": 1.2}, "electron_density_of_states_mass_mₑ": 1.3, "effective_density_of_conduction_states_at_300_K_per_cm3": 3.5e+19, "conduction_bottom_at": "near k = (0.01, 0.44, −0.5)", "distance_to_the_next_conduction_band_eV": 0.22, "hole_mass_mₑ": 1.2, "hole_masses_by_direction_mₑ": {"at 6° from the normal to the bc plane": 0.59, "along b": 1.8, "at 6° from c": 3.2}, "hole_density_of_states_mass_mₑ": 1.5, "effective_density_of_valence_states_at_300_K_per_cm3": 4.5e+19, "valence_top_at": "Γ", "distance_to_the_next_valence_band_eV": 0.22}, "structure": {"cell": {"a": 15.93, "b": 4.832, "c": 8.368, "beta": 119.73}, "sites": [["Sr", "4i", 0.2302, 0, 0.2318], ["H", "4i", 0.001, 0, 0.9562], ["I", "4i", 0.1318, 0, 0.7809], ["I", "4i", 0.3811, 0, 0.6802]], "relaxed_in": "r²SCAN+rVV10", "starting_structure": "a calculated one from the Open Quantum Materials Database"}, "ground_state": {"method": "r²SCAN+rVV10", "program": "dft", "energy_above_hull_meV_per_atom": 16, "magnetic_order": "none"}, "notes_on_the_results": {"notes": ["The remaining notes are on the crystal's structure and ground state.", "The crystal's relaxation began in space group P-1 with 8 atoms in the primitive cell, and ended within 0.03 Å of the higher symmetry of space group C2/m.", "The crystal's strongest bonds, judged by their lengths, formed layers before its relaxation, and now form a three-dimensional network."]}, "run_times": {"this_property": ["r²SCAN+rVV10 single point with band energies, 5 runs (8 atoms, 36 k-points): from 7 s (bands at 106 k-points) to 14 s (bands at 274 k-points) on 16 vCPUs (Intel Xeon), summing to 52 s.", "r²SCAN+rVV10 single point with band energies (8 atoms, 36 k-points, bands at 1 k-point): 6 s on 4 vCPUs (AMD EPYC).", "BoltzTraP2, band interpolation and Boltzmann transport (8 atoms, 6 bands, 628 irreducible k-points): 9 s on 4 vCPUs (AMD EPYC).", "Together these used 15 vCPU-minutes."]}}